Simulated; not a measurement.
{"formula": "Ag3AmSe3", "space_group": "R-3", "property": "magnetic ground state among collinear orders", "method": {"name": "r²SCAN", "program": "dft", "known_error": "On compounds of Ce, Yb and the actinides in our tests, it told rightly whether a magnet has a net moment or is an antiferromagnet in 29 of 41, and gave moments to 30 of 43 that have no magnetic order."}, "notes": ["The moments are spins alone, and a site's is that within a sphere whose radius is about 0.4 of its atom's shortest bond.", "The values with spin–orbit coupling rest on a further run, with no atom moved and the spins started along c. All the others leave it out.", "The polarisation is averaged over about 0.1 eV.", "Nearly all the compounds of Am from which the hull is built are copies of like elements' compounds, so a missing competing phase is likelier than usual.", "A partly filled 5f shell has several states in r²SCAN, and a calculation can end in one that is up to 0.1 eV per atom above the lowest, with another gap and another ranking of the magnetic orders. In our tests against measurement, r²SCAN bound trivalent americium too weakly, by about 0.8 eV for each Am atom, and tetravalent by 0.4. So it can make americium divalent where it really isn't.", "The moments on americium are the spins alone, without the orbital moment. In trivalent americium, the usual kind, the orbital moment cancels the spin, so americium may really have no moment.", "The fillings of the 5f orbitals in these states weren't compared, so some of the difference between them may not be a coupling of the spins.", "r²SCAN can give a metal moments that are too large, or that the real one lacks, and can choose the wrong order."], "caution": "Some of these results are doubtful; see the notes after them.", "values": {"magnetic_order": "ferromagnetic", "kind_of_order_is_decided_in_this_method": true, "net_moment_μB_per_formula_unit": 6.0, "magnetisation_T": 0.41, "site_moments_μB": {"Ag": -0.03, "Am": 6.15, "Se": -0.1}, "spin_polarisation_at_fermi_level_percent": 100, "whole_band_gap_of_the_insulating_spin_eV": 1.34, "with_spin_orbit": {"sizes_of_spin_moments_μB": {"Am": 5.9}, "net_spin_moment_μB_per_formula_unit": 5.86}, "without_it_on_the_same_k_points": {"sizes_of_spin_moments_μB": {"Am": 6.15}, "net_spin_moment_μB_per_formula_unit": 6.0}, "list_of_orders": [{"order": "parallel spins", "energy_meV_per_magnetic_atom": 0}, {"order": "spins opposed in none of the Am–Am pairs at 4.32 Å and half at 7.01 Å", "energy_meV_per_magnetic_atom": 13.9}, {"order": "spins opposed in none of the Am–Am pairs at 4.32 Å and all at 7.01 Å", "energy_meV_per_magnetic_atom": 23}, {"order": "spins opposed in 1/3 of the Am–Am pairs at 4.32 Å and all at 7.01 Å", "energy_meV_per_magnetic_atom": 48}, {"order": "spins opposed in all of the Am–Am pairs at 4.32 Å and none at 7.01 Å", "energy_meV_per_magnetic_atom": 98}]}, "structure": {"cell": {"a": 7.485, "c": 21.057}, "sites": [["Ag", "18f", 0.003, 0.344, 0.3729], ["Am", "6c", 0, 0, 0.1665], ["Se", "18f", 0.0008, 0.6658, 0.4245]], "relaxed_in": "r²SCAN", "starting_structure": "a guess, made by putting other elements into another crystal's structure, with its cell estimated from like compounds, by learned potentials and a fit to DFT's volumes"}, "ground_state": {"method": "r²SCAN", "program": "dft", "energy_above_hull_meV_per_atom": 6}, "notes_on_the_results": {"notes": ["By their coarse meshes of k-points, the list's energies can be several meV off.", "This is the lowest state found from 13 collinear starts. The list's distances and energies, per Am, are from rougher runs with fewer k-points, on the structure relaxed from parallel spins. With the two compared states relaxed and with the full k-points, the best other state of short period (spins opposed in none of the pairs at 4.32 Å and all at 7.01 Å) lies 21 meV per Am higher. An order that turns over less often, as with two layers up and two down, or unevenly, as with one spin in four, lies closer to parallel spins, at +12.7 meV per Am with the full k-points, but isn't counted as the best other state. The list leaves out further states, from +48 up.", "It is a half-metal, with its gap in the minority spin. r²SCAN puts the filled 5f levels of americium too high and the empty ones too low, which can close a gap, and then makes its magnetic order and spin polarisation unreliable.", "Spin–orbit coupling takes the ground state's density of states at the Fermi level from 0.45 to 0.55 per eV per atom."]}}